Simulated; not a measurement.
{"property": "core-level binding energies and their shifts (XPS)", "surface": "bare Rh(111)", "species": "GaEt3 (triethylgallium), after a reaction on the surface. It is split into C2H5Ga (bonded to the surface's Rh) and 2 × C2H5 (bonded to the surface's Rh). Within the adsorbate 2 Ga–C bonds opened.", "structure_from": "r²SCAN+rVV10 in our DFT code relaxed it, after a search with a learned potential. That search was for the whole adsorbate and met this product on the way, so other products may lie lower, and the barrier to it wasn't calculated. In that functional it lies at -3.44 eV from the clean slab and the free adsorbate.", "series": ["Core levels of the products of the adsorption of compounds of Ga on bare Rh(111), changing the ligands", "Core levels of the products of the adsorption of GaEt3 on the close-packed faces of bare metals, changing the metal"], "slab": "The slab was cut from the bulk crystal, with 4 atomic layers. The lowest 2 are held at the bulk's places. Here its cell has 64 Rh, Ga, 6 C and 15 H in all, on 0.99 nm², which makes 1.01 of the added species per nm².", "definition": "A binding energy is the energy that takes one electron out of that atom's core shell, with the other electrons relaxed and the nuclei held, as in the main line of an X-ray photoelectron spectrum (XPS). It counts from the Fermi level. For a shift from a gas, the clean face's work function is added. A shift is this line less the other, so that a positive one is a higher binding energy. Its initial-state part is the change in the depth of the shell's Kohn–Sham level without a hole, and its final-state part is the rest, which is negative where the hole is better screened. Satellites, multiplets and vibrations are left out.", "method": "Plane-wave PAW DFT in VASP 6.6.1, in r²SCAN, RPBE and PBEsol, all on that one structure, with a cutoff of 450 eV, real-space projectors, Gaussian smearing of 0.15 eV, a Γ-centred 3×3 mesh, and the Coulomb kernel cut off across the vacuum. The PAW files are Rh, Ga_d, C and H. Each energy is the difference of two self-consistent total energies, with and without the hole (ΔSCF). The hole is spherical and has no spin, and the rest of the core is frozen. The runs have no spin. The electron goes to the Fermi level. Our own classical correction, for a charge and its mirror image with the calculated dipole, takes out the repulsion of the hole's periodic images. Charges are Bader's, from critic2, and count the hole's own. They're only a rough guide to a shift, since a hole makes its atom's basin swell, and the border between two atoms of one element moves easily. So a species' gain of Bader electrons overstates what the hole draws from the slab, most of all where its atom is bonded to the surface. A bond here is a distance within about 0.4 Å of the sum of two covalent radii.", "scale": "The calculation gives only differences, so each functional is made to match one measured line of each element, which no shift depends on: Ga 2p3/2 at 1116.4 eV from the Fermi level in gallium (as given by the X-Ray Data Booklet); C 1s at 290.84 eV in CH4 gas (as given by Wang and Chong, 2025); Rh 3d5/2 at 307.2 eV from the Fermi level in rhodium (as given by the X-Ray Data Booklet).", "known_errors": "Our lab check was on faces of metals, clean and with atoms or small molecules. r²SCAN missed 19 measured shifts of the substrate's own top atoms by 0.07 eV on average, or 20% of their mean size (RPBE by 0.06 eV and PBEsol by 0.06 eV), and by 0.1 at most, and had the right sign in 15 of the 15 of 0.2 eV or more. It missed 34 binding energies by 0.20 eV on average, or 0.05% (RPBE by 0.26 eV and PBEsol by 0.27 eV), and by 0.7 at most. In a change of those from one species or surface to another it missed by 0.29 eV, or 23% of the changes' mean size. That met our own marks. It had no case like this one, with such a species on this sort of substrate, so these values' errors may be larger. The scale of Ga is set in a metallic crystal, and carries over to other materials less well. On such scales r²SCAN's binding energies of gases were off from measurements by -0.1 to +0.1 eV for Sn, -1.2 to -0.3 eV for Ti, -1.1 to -0.3 eV for Cr, +0.3 to +0.4 eV for Fe and +0.2 to +0.9 eV for Co (at most 0.3%), and no other element was tested. A distance between such a line and another element's has that error too, and shifts between like compounds should be surer. On the molecules by which we chose the PAW files, r²SCAN's shifts differed on average from those of all-electron PySCF, whose whole core relaxes, by 0.04 eV for Ga (2%; 4 molecules; 0.29 eV in the final-state part alone) and 0.05 eV for C (1%; 10 molecules; 0.03 eV in the final-state part alone). No all-electron calculation has tested the frozen core of Rh. In tests on Al, Cu or Ru, a line moved by 0.02 eV on average and 0.07 at most with the holes twice as far apart, at the same coverage (6 holes, in PBEsol); by 0.01 eV on average and 0.02 at most with a finer k-mesh (6 holes, in PBEsol); by 0.04 eV on average and 0.14 at most with a cutoff of 600 eV and exact projectors (6 holes, in r²SCAN). At the top of a tall species the holes' distance moved one by 0.11 eV. No thicker slab of a metal was tested. No shift of a surface species from a free molecule was checked against measurements, and such a one also has the error of the face's vacuum level. The lines are for this coverage, and include the field of the species in the other cells. In three PBEsol tests outside metals, a quarter of the coverage moved a line by 0.14 to 0.37 eV, or 14 to 27% of the species' change to the vacuum level. A line also depends on its structure: bonds 0.02 Å shorter moved one molecule's Hf 4f by 0.22 eV.", "substrate": {"about": "Its own lines are of a hole in a supercell of 64 atoms of the bulk crystal, at the slab's calculated lattice. The scales' crystals have lattices of their own, so even a pure metal's line can differ a little from the one that sets its scale.", "binding_energy_eV": {"Rh 3d5/2": {"r²SCAN": 307.22, "RPBE": 307.22, "PBEsol": 307.22}}, "clean_face's_work_function_eV": {"r²SCAN": 5.14, "RPBE": 4.97, "PBEsol": 5.29}, "work_function_with_the_species_in_r²SCAN_eV": 4.03}, "lines": [{"line": "Ga 2p3/2", "atom": "Ga1", "which_is": "Ga in C2H5Ga, bonded to C, and to 3 Rh of the surface", "atoms_like_it_with_itself": 1, "bond_lengths_ang": {"C": [1.97], "surface Rh": [2.41, 2.41, 2.6]}, "height_over_the_clean_face's_outermost_heavy_atom_ang": 1.9, "binding_energy_eV": {"r²SCAN": 1116.07, "RPBE": 1116.09, "PBEsol": 1116.06}, "shifts": [{"from": "free GaEt3's Ga bonded to 3 C", "eV": {"r²SCAN": -1.56, "RPBE": -1.55, "PBEsol": -1.32}, "initial-state_part_in_r²SCAN_eV": 1.47, "final-state_part_in_r²SCAN_eV": -3.03}], "in_r²SCAN": {"bader_charge_without_and_with_the_hole_e": [0.8, 0.75], "species'_gain_of_bader_electrons_with_the_hole": 1.02, "correction_for_the_hole's_images_already_included_eV": 0.0}}, {"line": "C 1s", "atom": "C2", "which_is": "C in C2H5, bonded to 2 H and C, and to 2 Rh of the surface", "atoms_like_it_with_itself": 2, "bond_lengths_ang": {"H": [1.1, 1.16], "C": [1.52], "surface Rh": [2.1, 2.41]}, "height_over_the_clean_face's_outermost_heavy_atom_ang": 1.9, "binding_energy_eV": {"r²SCAN": 283.88, "RPBE": 283.94, "PBEsol": 284.01}, "shifts": [{"from": "free GaEt3's C bonded to 2 H, C and Ga", "eV": {"r²SCAN": -0.46, "RPBE": -0.54, "PBEsol": -0.31}, "initial-state_part_in_r²SCAN_eV": 2.52, "final-state_part_in_r²SCAN_eV": -2.98}], "in_r²SCAN": {"bader_charge_without_and_with_the_hole_e": [-0.21, -1.04], "species'_gain_of_bader_electrons_with_the_hole": 0.81, "range_of_the_like_atoms'_initial-state_shifts_from_this_one_eV": [0.0, 0.13], "correction_for_the_hole's_images_already_included_eV": -0.01}}, {"line": "C 1s", "atom": "C3", "which_is": "C in C2H5Ga, bonded to 2 H, C and Ga", "atoms_like_it_with_itself": 1, "bond_lengths_ang": {"H": [1.09, 1.09], "C": [1.53], "Ga": [1.97]}, "height_over_the_clean_face's_outermost_heavy_atom_ang": 3.9, "binding_energy_eV": {"r²SCAN": 283.89, "RPBE": 283.96, "PBEsol": 283.98}, "shifts": [{"from": "free GaEt3's C bonded to 2 H, C and Ga", "eV": {"r²SCAN": -0.45, "RPBE": -0.51, "PBEsol": -0.34}, "initial-state_part_in_r²SCAN_eV": 1.59, "final-state_part_in_r²SCAN_eV": -2.04}], "in_r²SCAN": {"bader_charge_without_and_with_the_hole_e": [-0.37, -1.15], "species'_gain_of_bader_electrons_with_the_hole": 0.82, "correction_for_the_hole's_images_already_included_eV": -0.11}}, {"line": "C 1s", "atom": "C4", "which_is": "C in C2H5, bonded to 3 H and C", "atoms_like_it_with_itself": 2, "bond_lengths_ang": {"H": [1.09, 1.1, 1.11], "C": [1.52]}, "height_over_the_clean_face's_outermost_heavy_atom_ang": 2.8, "binding_energy_eV": {"r²SCAN": 284.27, "RPBE": 284.27, "PBEsol": 284.19}, "shifts": [{"from": "free GaEt3's C bonded to 3 H and C", "eV": {"r²SCAN": -0.92, "RPBE": -1.03, "PBEsol": -0.86}, "initial-state_part_in_r²SCAN_eV": 1.58, "final-state_part_in_r²SCAN_eV": -2.5}], "in_r²SCAN": {"bader_charge_without_and_with_the_hole_e": [0.0, -1.11], "species'_gain_of_bader_electrons_with_the_hole": 0.6, "correction_for_the_hole's_images_already_included_eV": -0.03}}, {"line": "C 1s", "atom": "C5", "which_is": "C in C2H5Ga, bonded to 3 H and C", "atoms_like_it_with_itself": 1, "bond_lengths_ang": {"H": [1.09, 1.09, 1.09], "C": [1.53]}, "height_over_the_clean_face's_outermost_heavy_atom_ang": 4.2, "doubt": "With a hole in every cell the work function is under 2 eV, so the species probably draws too many electrons. In one such test, putting the holes twice as far apart cut those by 30%, and the line by 0.11 eV. The hole draws much of an electron from the slab, although it lies over 4 Å above the surface. That state may be weak in a spectrum, whose main line would then lie higher.", "binding_energy_eV": {"r²SCAN": 284.83, "RPBE": 284.89, "PBEsol": 284.77}, "shifts": [{"from": "free GaEt3's C bonded to 3 H and C", "eV": {"r²SCAN": -0.36, "RPBE": -0.41, "PBEsol": -0.28}, "initial-state_part_in_r²SCAN_eV": 1.3, "final-state_part_in_r²SCAN_eV": -1.66}], "in_r²SCAN": {"bader_charge_without_and_with_the_hole_e": [0.02, -1.1], "species'_gain_of_bader_electrons_with_the_hole": 0.69, "correction_for_the_hole's_images_already_included_eV": -0.18}}, {"line": "Rh 3d5/2", "atom": "Rh6", "which_is": "surface Rh bonded to H and 9 Rh, and to C of the species", "atoms_like_it_with_itself": 2, "bond_lengths_ang": {"H": [1.88], "Rh": "2.63 to 2.72", "species C": [2.41]}, "height_over_the_clean_face's_outermost_heavy_atom_ang": 0.0, "binding_energy_eV": {"r²SCAN": 306.97, "RPBE": 306.96, "PBEsol": 306.96}, "shifts": [{"from": "the substrate's own line", "eV": {"r²SCAN": -0.24, "RPBE": -0.26, "PBEsol": -0.26}, "initial-state_part_in_r²SCAN_eV": -0.33, "final-state_part_in_r²SCAN_eV": 0.09}], "in_r²SCAN": {"bader_charge_without_and_with_the_hole_e": [0.03, -0.09], "range_of_the_like_atoms'_initial-state_shifts_from_this_one_eV": [0.0, 0.08], "correction_for_the_hole's_images_already_included_eV": 0.0}}, {"line": "Rh 3d5/2", "atom": "Rh7", "which_is": "surface Rh bonded to 9 Rh, and to C and Ga of the species", "atoms_like_it_with_itself": 1, "bond_lengths_ang": {"Rh": "2.63 to 2.83", "species C": [2.11], "species Ga": [2.6]}, "height_over_the_clean_face's_outermost_heavy_atom_ang": 0.2, "binding_energy_eV": {"r²SCAN": 307.14, "RPBE": 307.1, "PBEsol": 307.08}, "shifts": [{"from": "the substrate's own line", "eV": {"r²SCAN": -0.07, "RPBE": -0.11, "PBEsol": -0.14}, "initial-state_part_in_r²SCAN_eV": -0.33, "final-state_part_in_r²SCAN_eV": 0.26}], "in_r²SCAN": {"bader_charge_without_and_with_the_hole_e": [-0.02, -0.12], "correction_for_the_hole's_images_already_included_eV": 0.0}}, {"line": "Rh 3d5/2", "atom": "Rh8", "which_is": "surface Rh bonded to 9 Rh, and to C of the species", "atoms_like_it_with_itself": 1, "bond_lengths_ang": {"Rh": "2.63 to 2.78", "species C": [2.1]}, "height_over_the_clean_face's_outermost_heavy_atom_ang": 0.1, "binding_energy_eV": {"r²SCAN": 307.07, "RPBE": 307.04, "PBEsol": 307.02}, "shifts": [{"from": "the substrate's own line", "eV": {"r²SCAN": -0.15, "RPBE": -0.18, "PBEsol": -0.2}, "initial-state_part_in_r²SCAN_eV": -0.34, "final-state_part_in_r²SCAN_eV": 0.19}], "in_r²SCAN": {"bader_charge_without_and_with_the_hole_e": [0.06, -0.07], "correction_for_the_hole's_images_already_included_eV": 0.0}}, {"line": "Rh 3d5/2", "atom": "Rh9", "which_is": "surface Rh bonded to 9 Rh, and to Ga of the species", "atoms_like_it_with_itself": 2, "bond_lengths_ang": {"Rh": "2.63 to 2.78", "species Ga": [2.41]}, "height_over_the_clean_face's_outermost_heavy_atom_ang": 0.0, "binding_energy_eV": {"r²SCAN": 306.88, "RPBE": 306.86, "PBEsol": 306.84}, "shifts": [{"from": "the substrate's own line", "eV": {"r²SCAN": -0.34, "RPBE": -0.36, "PBEsol": -0.38}, "initial-state_part_in_r²SCAN_eV": -0.48, "final-state_part_in_r²SCAN_eV": 0.14}], "in_r²SCAN": {"bader_charge_without_and_with_the_hole_e": [-0.21, -0.3], "correction_for_the_hole's_images_already_included_eV": 0.0}}], "agreement_of_the_functionals": {"shifts_whose_sign_they_agree_on": 8, "shifts_whose_sign_they_disagree_on": 0, "other_shifts_within_0.1_eV_of_zero_in_one_or_more": 1, "their_mean_span": "0.12 eV, or 24% of the shifts' mean size"}, "clean_face's_top_atoms'_binding_energies_in_r²SCAN_eV": ["Rh bonded to 9 Rh, 0.0 Å deep: 306.79", "Rh bonded to 12 Rh, 2.2 Å deep: 307.41"], "structure": {"about": "In Å, with z along the outward normal. The atoms with lines are numbered, and the rest of the species and the slab's nearest atoms follow.", "cell_ang": [[10.714, 0.0, 0.0], [-5.357, 9.279, 0.0], [0.0, 0.0, 22.0]], "atoms": ["Ga1 0.00 0.00 0.00", "C2 -3.03 -2.29 -0.02", "C3 0.06 -0.31 1.94", "C4 -3.98 -1.45 0.82", "C5 0.67 -1.67 2.26", "Rh6 -3.69 -3.65 -1.89", "Rh7 1.67 1.02 -1.71", "Rh8 -2.38 -1.38 -1.79", "Rh9 -1.08 1.01 -1.91", "H 0.69 -1.85 3.34", "H 0.11 -2.48 1.79", "H 1.70 -1.75 1.89", "H 0.62 0.51 2.40", "H -0.97 -0.24 2.31", "H -3.58 -0.44 0.98", "H -4.97 -1.33 0.33", "H -4.18 -1.92 1.79", "H -2.09 -2.47 0.51", "H -3.47 -3.35 -0.04", "C 3.34 1.23 0.87", "C 2.35 2.02 0.02", "H 3.60 1.77 1.79", "H 2.93 0.25 1.14", "H 4.29 1.04 0.34", "H 2.83 3.08 -0.08", "H 1.46 2.30 0.60", "Rh 3.01 3.28 -1.89", "Rh -5.08 -1.33 -1.95", "Rh 4.35 0.96 -1.95", "Rh 0.34 -1.38 -1.94", "Rh -3.71 0.99 -1.95", "Rh -2.37 3.31 -1.95", "Rh -2.37 1.75 -4.11", "Rh -3.71 -5.20 -4.06", "Rh -2.36 -2.87 -4.08", "Rh -1.02 -0.57 -4.07", "Rh 0.32 1.74 -4.07", "Rh 0.26 3.33 -1.95", "Rh -5.04 -2.89 -4.10", "Rh -0.98 -3.68 -1.95", "Rh -6.41 -3.66 -1.95", "Rh 2.99 -1.35 -1.94", "Rh -3.69 -0.57 -4.09", "Rh 2.98 1.74 -4.09", "Rh 1.64 -0.55 -4.07", "Rh 0.33 -5.98 -1.94"]}, "run_times": ["the ground state of a slab in VASP, in PBEsol and then RPBE and then r²SCAN (86 atoms): 2,770 s on 16 vCPUs (AMD EPYC).", "a core hole of a slab in VASP, in PBEsol and then RPBE and then r²SCAN, 9 runs (86 atoms): 1,303 to 2,525 s each on 16 vCPUs (AMD EPYC, Intel Xeon)."]}